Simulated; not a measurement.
{"formula": "C17H15ClO2S", "space_group": "P-1", "property": "band gap", "method": {"name": "HSE06, without phonons or spin–orbit coupling, but for the values that name the coupling", "program": "dft", "known_error": "In our tests on crystals of molecules or rare-gas atoms, HSE06's gap was 2 to 4.6 eV narrower than our G₀W₀'s and 3.8 narrower than one measured band gap, though 0.3 above one edge of absorption."}, "notes": ["HSE06's band edges were sought on its k-mesh, at points where the ground state's bands lie at or near their edges, and where its own levels pointed to a narrower gap. So a place that symmetry doesn't fix is usually taken from those bands, and is only rough.", "Coordinates of k are in the reciprocal axes of the conventional cell."], "structure": {"cell": {"a": 5.973, "b": 9.916, "c": 12.549, "alpha": 83.95, "beta": 80.02, "gamma": 84.72}, "sites": [["C", "2i", -0.0094, 0.2756, 0.495], ["C", "2i", 0.0026, 0.0591, 0.2819], ["C", "2i", 0.0412, 0.817, 0.5752], ["C", "2i", 0.038, 0.6468, 0.0718], ["C", "2i", 0.0489, 0.1317, 0.0696], ["C", "2i", 0.1013, 0.1632, 0.3263], ["C", "2i", 0.1707, 0.7059, 0.4014], ["C", "2i", 0.1749, 0.815, 0.9303], ["C", "2i", 0.1857, 0.977, 0.6458], ["C", "2i", 0.1842, 0.2968, 0.925], ["C", "2i", 0.1836, 0.3485, 0.4612], ["C", "2i", 0.2189, 0.7019, 1.0005], ["C", "2i", 0.2281, 0.1845, 0.9968], ["C", "2i", 0.2923, 0.2376, 0.2952], ["C", "2i", 0.3349, 0.3304, 0.3638], ["C", "2i", 0.3555, 0.0752, 0.646], ["C", "2i", 0.4601, 0.5884, 0.6685], ["H", "2i", 0.1141, 0.6315, 0.3558], ["H", "2i", 0.1882, 0.8017, 0.3501], ["H", "2i", 0.2181, 0.4217, 0.5138], ["H", "2i", 0.3138, 0.8629, 0.8765], ["H", "2i", 0.3217, 0.3394, 0.867], ["H", "2i", 0.2978, 0.142, 0.7106], ["H", "2i", 0.3418, 0.6711, 0.4177], ["H", "2i", 0.322, 0.6442, 0.7186], ["H", "2i", 0.3913, 0.6571, 1.0006], ["H", "2i", 0.3992, 0.1365, 0.9938], ["H", "2i", 0.3854, 0.135, 0.5675], ["H", "2i", 0.4058, 0.2236, 0.2194], ["H", "2i", 0.3954, 0.5623, 0.5977], ["H", "2i", 0.5178, 0.0227, 0.6607], ["H", "2i", 0.5016, 0.4932, 0.716], ["O", "2i", 0.2162, 0.9017, 0.5585], ["O", "2i", 0.3582, 0.9615, 0.1502], ["S", "2i", 0.1045, 0.984, 0.1604], ["Cl", "2i", 0.0949, 0.5054, 0.1599]], "relaxed_in": "r²SCAN+rVV10", "starting_structure": "a measured one from the Crystallography Open Database"}, "values": {"band_gap_eV": 4.17, "gap_type": "indirect", "valence_top_at": "zone-boundary point k = (0, 0.5, 0)", "conduction_bottom_at": "zone-boundary point k = (0.5, 0, 0)", "least_direct_gap_eV": 4.3, "least_direct_gap_at": "near k = (0.5, 0.23, 0.22)", "band_gap_with_spin_orbit_eV": 4.17}, "ground_state": {"method": "r²SCAN+rVV10", "program": "dft", "energy_above_hull_meV_per_atom": 207, "band_gap_eV": 3.43, "magnetic_order": "none"}, "notes_on_the_results": {"notes": ["Spin–orbit coupling doesn't change the gap in r²SCAN on this structure, and so is taken not to change HSE06's."]}, "run_times": {"this_property": ["HSE06 single point with band energies (72 atoms, 8 k-points, bands at 5 k-points): 57 s on 32 vCPUs (Intel Xeon).", "r²SCAN single point, 2 runs (72 atoms): 16 s (16 k-points) and 34 s (63 k-points) on 16 vCPUs (Intel Xeon).", "r²SCAN single point with band energies, 3 runs (72 atoms, 16 k-points): from 12 s (bands at 15 k-points) to 57 s (bands at 59 k-points) on 16 vCPUs (Intel Xeon), summing to 1.9 min.", "r²SCAN+SOC single point with band energies (72 atoms, 16 k-points, with a search for the band edges over many further k-points): 48 s on 16 vCPUs (Intel Xeon).", "Together these used 86 vCPU-minutes.", "Of these, the runs added for a study of the band edges with spin–orbit coupling (methods run: r²SCAN, r²SCAN+SOC) used 56 vCPU-minutes.", "A calculation may also rest on runs that weren't added for it."]}}